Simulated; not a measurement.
{"formula": "SrNiPdAs2", "space_group": "I-4m2", "property": "band gap", "method": {"name": "HSE06, without phonons or spin–orbit coupling", "program": "dft", "known_error": "In our tests HSE06 closed several narrow gaps, of up to 0.3 eV, and an optical one of 0.75 eV. A zero can also be false where the real crystal has a lower symmetry."}, "structure": {"cell": {"a": 4.284, "c": 10.262}, "sites": [["Sr", "2a", 0, 0, 0], ["Ni", "2c", 0, 0.5, 0.25], ["Pd", "2d", 0, 0.5, 0.75], ["As", "4e", 0, 0, 0.3694]], "relaxed_in": "r²SCAN", "starting_structure": "a calculated one from the Alexandria database"}, "values": {"band_gap_eV": 0.0}, "ground_state": {"method": "r²SCAN", "program": "dft", "energy_above_hull_meV_per_atom": 54, "band_gap_eV": 0.0, "magnetic_order": "none"}, "run_times": {"this_property": ["HSE06 single point with band energies (5 atoms, 147 k-points, bands at 7 k-points): 10 s on 16 vCPUs (AMD EPYC)."]}}